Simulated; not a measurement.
{"material": "Nb₃Rh on Si(110)", "family": "metallic compounds on silicon and germanium", "design": {"semiconductor": "Si", "face": "(110)", "contact": "Nb3Rh"}, "name": "Nb₃Rh on Si(110)", "semiconductor": "Si", "semiconductor_face": "(110)", "contact": "Nb3Rh", "contact_structure": "relaxed from COD 1538197", "contact_space_group": "Pm-3n", "spin": "none, so any magnetic order is left out", "terminating_element": null, "segregated_element": null, "method": "Periodic cells of alternating semiconductor and contact, each with two interfaces and its own orientation of the contact, which takes the strain. The learned potential PET-MAD chose each cell's endings and arrangement. Our DFT code then relaxed all but the semiconductor's middle in r²SCAN (PAW, 480 eV). A barrier joins r²SCAN's Fermi level to the bulk's HSE06 band edges through the electrostatic potential in that middle, with spin–orbit coupling in the valence edge. It and the interface energy are means of the cell's two interfaces. The interface energy is against the bulk semiconductor and the strained contact, whose strain energy is the learned potential's, at the chemical potentials given, and against the pure element for any added atoms. A relaxation has settled once its forces are under 0.12 eV/Å and the next step promises under 0.03 eV, or once they are under 0.35 eV/Å and two steps have gained under 0.03 eV.", "check_against_measurements": {"summary": "This method failed its comparison with measurements on such contacts. Against published barriers of 12 compound contacts on Si and Ge, half of them sputtered nitrides and most with one reading, it was 0.30 eV off (root mean square). The difference between two contacts was 0.36 eV off, which is worse than the 0.26 eV of predicting none, and had the right sign in only 7 of 18 pairs that differ by 0.2 eV or more. Three of the nitrides, including the worst miss, had an amorphous layer at the interface, which the calculation lacks, but it fails without them too. SiGe and interface energies are unchecked. So these values are this method's, and aren't known to be a real contact's.", "properties": {}}, "notes": ["every interface is clean and at 0 K; the search lets the outer 3 to 4 Å of each crystal mix, which for a reactive metal can take up most or all of the contact, as that may be only 11 Å thick", "the search is short and can miss the lowest arrangement, and the barriers have no image lowering or band bending", "the k-mesh is shifted to leave out the zone's centre, so states at a band's very edge aren't sampled; a negative barrier means that the Fermi level lies in the band, and its size is rough", "VASP supplied the band edges' small steps from the k-mesh to the true extrema, and the spin–orbit shift"], "caution": "Some of these results are doubtful; see the notes after them.", "electron_barrier_eV": 0.46, "hole_barrier_eV": 0.66, "hse06_band_gap_eV": 1.12, "interface_energy_J_per_m2": -0.12, "values_are": "means over the cells", "cells_without_a_result": 0, "barrier_standard_error_eV": 0.08, "barrier_standard_error_is": "from the difference between a cell's two interfaces", "chemical_potentials_against_the_elements_eV": {"Si": 0.0, "Nb": -0.21, "Rh": -0.63}, "cells": [{"contact_face": "(210)", "contact_strains_percent": [5.7, 0.2], "area_angstrom2": 62.8, "formula": "Nb33Rh14Si81", "electron_barrier_eV": 0.38, "hole_barrier_eV": 0.74, "interface_energy_J_per_m2": -0.17, "rough_electron_barriers_at_the_semiconductors_upper_and_lower_faces_from_the_field_in_its_middle_eV": [0.31, 0.45], "depth_of_the_deepest_atom_whose_bonding_differs_from_the_bulks_angstrom": 3.9, "k_mesh": [6, 2, 1], "largest_force_eV_per_angstrom": 0.104, "relaxation_settled": true, "thickest_mixed_layer_angstrom": 2.7, "contact_atoms": 47, "contact_atoms_over_3.6_angstrom_from_the_semiconductors": 22, "structure_from_the_learned_potential": {"lattice_angstrom": [[0.0, 5.44, 0.0], [-11.539, 0.0, 0.0], [4.568, 2.506, 37.159]], "species": ["Nb", "Nb", "Nb", "Rh", "Nb", "Nb", "Rh", "Nb", "Rh", "Si", "Nb", "Nb", "Nb", "Nb", "Si", "Si", "Si", "Si", "Rh", "Si", "Si", "Nb", "Si", "Si", "Si", "Si", "Si", "Si", "Si", "Si", "Si", "Si", "Si", "Si", "Si", "Si", "Si", "Si", "Si", "Si", "Si", "Si", "Si", "Si", "Si", "Si", "Si", "Si", "Si", "Si", "Si", "Si", "Si", "Si", "Si", "Si", "Si", "Si", "Si", "Si", "Si", "Si", "Si", "Si", "Si", "Si", "Si", "Si", "Si", "Si", "Si", "Si", "Si", "Si", "Si", "Si", "Si", "Si", "Si", "Si", "Si", "Si", "Si", "Si", "Si", "Si", "Si", "Rh", "Si", "Si", "Si", "Si", "Si", "Si", "Rh", "Nb", "Rh", "Nb", "Si", "Si", "Nb", "Si", "Rh", "Nb", "Nb", "Nb", "Nb", "Rh", "Nb", "Nb", "Rh", "Nb", "Rh", "Nb", "Nb", "Nb", "Nb", "Nb", "Rh", "Nb", "Rh", "Nb", "Nb", "Nb", "Nb", "Nb", "Rh", "Nb"], "cartesian_positions_angstrom": [[-3.512, 1.772, -16.343], [-3.513, 4.468, -16.199], [-0.664, 3.123, -16.135], [-9.278, 3.158, -16.182], [-6.425, 3.135, -16.145], [-8.098, 0.406, -15.661], [-1.17, 0.343, -15.176], [-5.726, 0.288, -14.399], [-4.641, 2.869, -14.119], [-3.185, 0.658, -13.998], [-10.466, 4.486, -13.861], [-10.424, 1.764, -14.047], [-7.735, 3.3, -13.69], [-1.774, 3.119, -13.648], [-8.244, 0.49, -13.07], [-0.984, 0.699, -12.788], [-4.152, 4.291, -12.341], [-5.986, 2.158, -12.318], [-6.33, 5.289, -11.683], [-0.106, 4.225, -11.533], [-9.647, 2.7, -11.755], [-3.715, 1.329, -11.581], [-2.186, 3.289, -10.924], [-7.514, 3.384, -10.93], [-5.964, 1.676, -9.918], [-3.386, 4.985, -9.79], [0.006, 5.505, -9.566], [-9.63, 1.405, -9.708], [-1.9, 1.392, -9.507], [-7.705, 0.027, -9.639], [-5.78, 2.721, -7.759], [-9.596, 2.74, -7.744], [0.004, 4.081, -7.684], [-3.853, 4.052, -7.696], [-7.675, 4.125, -7.689], [-1.931, 2.712, -7.589], [-1.915, 1.327, -5.723], [-9.608, 1.383, -5.795], [-5.771, 1.375, -5.805], [0.021, -0.002, -5.762], [-7.692, 0.016, -5.756], [-3.861, 0.003, -5.785], [0.0, 4.08, -3.846], [-7.693, 4.08, -3.846], [-3.846, 4.08, -3.846], [-9.616, 2.72, -3.846], [-5.77, 2.72, -3.846], [-1.923, 2.72, -3.846], [-9.616, 1.36, -1.923], [-5.77, 1.36, -1.923], [-1.923, 1.36, -1.923], [-7.693, 0.0, -1.923], [-3.846, 0.0, -1.923], [0.0, 0.0, -1.923], [-7.693, 4.08, 0.0], [-3.846, 4.08, 0.0], [0.0, 4.08, 0.0], [-5.77, 2.72, 0.0], [-1.923, 2.72, 0.0], [-9.616, 2.72, 0.0], [-5.77, 1.36, 1.923], [-1.923, 1.36, 1.923], [-9.616, 1.36, 1.923], [-3.846, 0.0, 1.923], [0.0, 0.0, 1.923], [-7.693, 0.0, 1.923], [-3.846, 4.08, 3.846], [0.0, 4.08, 3.846], [-7.693, 4.08, 3.846], [-1.923, 2.72, 3.846], [-9.616, 2.72, 3.846], [-5.77, 2.72, 3.846], [-1.9, 1.37, 5.769], [-9.627, 1.347, 5.785], [-5.796, 1.328, 5.727], [0.001, -0.03, 5.851], [-7.723, 0.005, 5.734], [-3.846, 0.055, 5.722], [-7.687, 4.09, 7.623], [-2.017, 2.742, 7.687], [-3.936, 4.138, 7.604], [-5.807, 2.751, 7.555], [-9.531, 2.626, 7.754], [-11.395, 4.034, 7.842], [-2.705, 1.244, 9.325], [-7.145, 5.188, 9.643], [-4.728, 4.992, 9.655], [-0.755, 2.687, 9.906], [-6.208, 1.957, 9.728], [-10.003, 1.685, 9.943], [-1.462, 4.94, 10.153], [-10.537, 4.691, 10.011], [-3.292, 3.414, 10.787], [-8.075, 2.821, 11.065], [-4.356, 1.344, 11.133], [-8.672, 0.102, 11.726], [-11.671, 0.512, 11.839], [-5.874, 4.058, 11.827], [-1.393, 2.553, 12.163], [-2.51, 0.028, 12.293], [-10.466, 3.123, 12.242], [-6.251, 1.362, 12.558], [-3.438, 3.172, 13.13], [-8.185, 2.897, 13.651], [-9.896, 0.209, 14.132], [-4.172, 0.302, 14.136], [-1.09, 4.224, 14.269], [-7.081, 0.019, 14.26], [-1.189, 1.476, 14.427], [-5.827, 2.906, 14.781], [-10.429, 2.896, 15.3], [-3.514, 2.942, 15.916], [-2.415, 0.17, 16.481], [-8.156, 4.256, 16.457], [-8.132, 1.529, 16.437], [-10.973, 0.183, 16.473], [-5.257, 0.193, 16.472], [-1.25, 2.941, 17.091], [-5.84, 2.897, 17.574], [-10.438, 2.885, 18.102], [-9.296, 0.203, 18.7], [-3.562, 4.272, 18.753], [-3.545, 1.544, 18.716], [-6.425, 0.178, 18.727], [-0.71, 0.193, 18.728], [-8.152, 2.898, 19.237], [-1.235, 2.89, 19.858], [-5.846, 2.891, 20.39]]}, "structure_relaxed_in_r2scan": {"lattice_angstrom": [[0.0, 5.44, 0.0], [-11.539, 0.0, 0.0], [4.553, 2.533, 37.176]], "species": ["Nb", "Nb", "Nb", "Rh", "Nb", "Nb", "Rh", "Nb", "Rh", "Si", "Nb", "Nb", "Nb", "Nb", "Si", "Si", "Si", "Si", "Rh", "Si", "Si", "Nb", "Si", "Si", "Si", "Si", "Si", "Si", "Si", "Si", "Si", "Si", "Si", "Si", "Si", "Si", "Si", "Si", "Si", "Si", "Si", "Si", "Si", "Si", "Si", "Si", "Si", "Si", "Si", "Si", "Si", "Si", "Si", "Si", "Si", "Si", "Si", "Si", "Si", "Si", "Si", "Si", "Si", "Si", "Si", "Si", "Si", "Si", "Si", "Si", "Si", "Si", "Si", "Si", "Si", "Si", "Si", "Si", "Si", "Si", "Si", "Si", "Si", "Si", "Si", "Si", "Si", "Rh", "Si", "Si", "Si", "Si", "Si", "Si", "Rh", "Nb", "Rh", "Nb", "Si", "Si", "Nb", "Si", "Rh", "Nb", "Nb", "Nb", "Nb", "Rh", "Nb", "Nb", "Rh", "Nb", "Rh", "Nb", "Nb", "Nb", "Nb", "Nb", "Rh", "Nb", "Rh", "Nb", "Nb", "Nb", "Nb", "Nb", "Rh", "Nb"], "cartesian_positions_angstrom": [[-3.516, 1.736, -16.358], [-3.492, 4.446, -16.197], [-0.672, 3.096, -16.12], [-9.273, 3.153, -16.202], [-6.449, 3.093, -16.135], [-8.077, 0.366, -15.684], [-1.193, 0.384, -15.16], [-5.716, 0.215, -14.408], [-4.638, 2.835, -14.133], [-3.185, 0.66, -13.982], [-10.454, 4.472, -13.872], [-10.382, 1.72, -14.04], [-7.739, 3.28, -13.643], [-1.767, 3.157, -13.644], [-8.192, 0.458, -13.111], [-0.962, 0.742, -12.773], [-4.154, 4.276, -12.357], [-5.989, 2.131, -12.319], [-6.334, 5.28, -11.679], [-0.112, 4.254, -11.527], [-9.696, 2.746, -11.741], [-3.699, 1.329, -11.604], [-2.192, 3.304, -10.893], [-7.514, 3.37, -10.916], [-5.941, 1.66, -9.92], [-3.395, 5.002, -9.775], [0.003, 5.523, -9.567], [-9.621, 1.398, -9.719], [-1.904, 1.403, -9.49], [-7.7, 0.003, -9.637], [-5.792, 2.712, -7.758], [-9.602, 2.73, -7.744], [-0.001, 4.081, -7.692], [-3.88, 4.072, -7.68], [-7.688, 4.117, -7.688], [-1.953, 2.733, -7.586], [-1.918, 1.334, -5.727], [-9.613, 1.376, -5.795], [-5.782, 1.374, -5.799], [0.017, -0.003, -5.768], [-7.697, 0.009, -5.756], [-3.868, 0.015, -5.775], [0.0, 4.08, -3.846], [-7.693, 4.08, -3.846], [-3.846, 4.08, -3.846], [-9.616, 2.72, -3.846], [-5.77, 2.72, -3.846], [-1.923, 2.72, -3.846], [-9.616, 1.36, -1.923], [-5.77, 1.36, -1.923], [-1.923, 1.36, -1.923], [-7.693, 0.0, -1.923], [-3.846, 0.0, -1.923], [0.0, 0.0, -1.923], [-7.693, 4.08, 0.0], [-3.846, 4.08, 0.0], [0.0, 4.08, 0.0], [-5.77, 2.72, 0.0], [-1.923, 2.72, 0.0], [-9.616, 2.72, 0.0], [-5.77, 1.36, 1.923], [-1.923, 1.36, 1.923], [-9.616, 1.36, 1.923], [-3.846, 0.0, 1.923], [0.0, 0.0, 1.923], [-7.693, 0.0, 1.923], [-3.846, 4.08, 3.846], [0.0, 4.08, 3.846], [-7.693, 4.08, 3.846], [-1.923, 2.72, 3.846], [-9.616, 2.72, 3.846], [-5.77, 2.72, 3.846], [-1.901, 1.377, 5.772], [-9.633, 1.33, 5.769], [-5.792, 1.329, 5.727], [-0.01, -0.044, 5.854], [-7.721, 0.002, 5.735], [-3.844, 0.053, 5.723], [-7.673, 4.07, 7.607], [-2.014, 2.744, 7.686], [-3.916, 4.157, 7.62], [-5.782, 2.757, 7.556], [-9.494, 2.6, 7.73], [-11.31, 4.047, 7.846], [-2.729, 1.276, 9.31], [-7.154, 5.161, 9.632], [-4.75, 5.008, 9.67], [-0.759, 2.786, 9.852], [-6.209, 1.92, 9.716], [-10.027, 1.714, 9.922], [-1.547, 4.964, 10.19], [-10.579, 4.747, 10.017], [-3.299, 3.426, 10.787], [-8.065, 2.797, 11.053], [-4.37, 1.36, 11.143], [-8.672, 0.11, 11.69], [-11.677, 0.501, 11.85], [-5.843, 4.054, 11.886], [-1.38, 2.535, 12.133], [-2.521, 0.03, 12.31], [-10.448, 3.128, 12.208], [-6.254, 1.351, 12.548], [-3.418, 3.161, 13.131], [-8.157, 2.953, 13.638], [-9.891, 0.259, 14.095], [-4.163, 0.289, 14.139], [-1.064, 4.197, 14.271], [-7.1, 0.095, 14.301], [-1.195, 1.457, 14.419], [-5.805, 2.952, 14.807], [-10.378, 2.893, 15.296], [-3.495, 2.996, 15.896], [-2.416, 0.186, 16.512], [-8.163, 4.265, 16.467], [-8.116, 1.536, 16.459], [-10.995, 0.187, 16.47], [-5.25, 0.202, 16.476], [-1.225, 2.942, 17.052], [-5.821, 2.9, 17.595], [-10.457, 2.894, 18.138], [-9.284, 0.204, 18.694], [-3.554, 4.26, 18.759], [-3.552, 1.541, 18.717], [-6.432, 0.172, 18.756], [-0.672, 0.199, 18.754], [-8.136, 2.873, 19.244], [-1.248, 2.892, 19.862], [-5.866, 2.904, 20.431]]}}, {"contact_face": "(110)", "contact_strains_percent": [5.7, 5.7], "area_angstrom2": 41.8, "formula": "Nb21Rh11Si50", "electron_barrier_eV": 0.46, "hole_barrier_eV": 0.66, "interface_energy_J_per_m2": -0.54, "rough_electron_barriers_at_the_semiconductors_upper_and_lower_faces_from_the_field_in_its_middle_eV": [0.67, 0.25], "depth_of_the_deepest_atom_whose_bonding_differs_from_the_bulks_angstrom": 4.0, "k_mesh": [6, 4, 1], "largest_force_eV_per_angstrom": 0.05, "relaxation_settled": true, "thickest_mixed_layer_angstrom": 2.4, "contact_atoms": 32, "contact_atoms_over_3.6_angstrom_from_the_semiconductors": 13, "structure_from_the_learned_potential": {"lattice_angstrom": [[0.0, 5.44, 0.0], [-7.693, 0.0, 0.0], [-0.479, 0.496, 35.494]], "species": ["Nb", "Nb", "Nb", "Nb", "Si", "Rh", "Rh", "Si", "Si", "Si", "Si", "Nb", "Rh", "Rh", "Si", "Si", "Si", "Si", "Si", "Si", "Si", "Si", "Si", "Si", "Si", "Si", "Si", "Si", "Si", "Si", "Si", "Si", "Si", "Si", "Si", "Si", "Si", "Si", "Si", "Si", "Si", "Si", "Si", "Si", "Si", "Si", "Si", "Si", "Si", "Si", "Si", "Si", "Si", "Si", "Si", "Si", "Rh", "Nb", "Si", "Nb", "Si", "Si", "Rh", "Rh", "Nb", "Nb", "Nb", "Nb", "Nb", "Nb", "Rh", "Rh", "Nb", "Nb", "Nb", "Nb", "Nb", "Nb", "Rh", "Rh", "Nb", "Nb"], "cartesian_positions_angstrom": [[-3.106, 0.941, -13.71], [-3.077, 3.677, -13.568], [-5.435, 5.457, -12.64], [-0.513, 2.072, -12.792], [-7.198, 4.054, -11.714], [-5.189, 2.513, -11.716], [-1.596, 5.27, -11.362], [-2.721, 2.01, -11.382], [-3.686, 4.334, -10.995], [-5.674, 1.256, -9.811], [-0.071, -0.028, -9.568], [-0.481, 2.518, -9.816], [-5.633, 4.397, -9.607], [-3.648, 2.56, -9.235], [-2.361, 0.621, -9.154], [-3.662, 4.548, -7.912], [-5.766, 2.546, -7.855], [-7.58, 4.064, -7.663], [-1.965, 2.761, -7.558], [-5.753, 1.387, -5.788], [-1.929, 1.333, -5.726], [-3.866, 0.014, -5.768], [0.024, 0.012, -5.765], [-3.846, 4.08, -3.846], [0.0, 4.08, -3.846], [-1.923, 2.72, -3.846], [-5.77, 2.72, -3.846], [-1.923, 1.36, -1.923], [-5.77, 1.36, -1.923], [0.0, 0.0, -1.923], [-3.846, 0.0, -1.923], [0.0, 4.08, 0.0], [-3.846, 4.08, 0.0], [-5.77, 2.72, 0.0], [-1.923, 2.72, 0.0], [-5.77, 1.36, 1.923], [-1.923, 1.36, 1.923], [-3.846, 0.0, 1.923], [0.0, 0.0, 1.923], [-3.846, 4.08, 3.846], [0.0, 4.08, 3.846], [-1.923, 2.72, 3.846], [-5.77, 2.72, 3.846], [-1.926, 1.388, 5.786], [-5.77, 1.304, 5.719], [-0.033, -0.006, 5.799], [-3.818, -0.006, 5.777], [-5.777, 2.758, 7.519], [-3.856, 4.1, 7.72], [-0.002, 4.073, 7.742], [-1.952, 2.674, 7.78], [-5.741, 1.712, 9.578], [-1.88, 1.262, 9.718], [-4.197, 5.298, 9.774], [-7.024, 5.089, 9.794], [-2.041, 3.122, 11.074], [-5.569, 3.602, 11.116], [-7.648, 1.418, 11.567], [-4.932, 1.435, 11.974], [-2.748, 0.017, 12.032], [-7.697, 4.202, 12.11], [-3.993, 3.368, 12.935], [-5.675, 5.259, 13.414], [-1.645, 2.833, 13.437], [-6.396, 2.686, 14.099], [-0.825, 0.176, 14.215], [-3.643, 1.518, 14.958], [-3.567, 4.272, 15.244], [-6.486, 0.132, 15.918], [-0.687, 2.82, 15.943], [-1.66, 0.157, 16.792], [-5.54, 2.829, 16.762], [-2.596, 2.796, 17.66], [-4.6, 0.162, 17.67], [-7.444, 1.488, 18.596], [-7.465, 4.217, 18.543], [-2.574, 0.084, 19.363], [-4.635, 2.896, 19.338], [-5.543, 0.144, 20.226], [-1.673, 2.815, 20.213], [-6.494, 2.942, 21.149], [-0.666, 0.05, 21.306]]}, "structure_relaxed_in_r2scan": {"lattice_angstrom": [[0.0, 5.44, 0.0], [-7.693, 0.0, 0.0], [-0.783, 0.534, 35.497]], "species": ["Nb", "Nb", "Nb", "Nb", "Si", "Rh", "Rh", "Si", "Si", "Si", "Si", "Nb", "Rh", "Rh", "Si", "Si", "Si", "Si", "Si", "Si", "Si", "Si", "Si", "Si", "Si", "Si", "Si", "Si", "Si", "Si", "Si", "Si", "Si", "Si", "Si", "Si", "Si", "Si", "Si", "Si", "Si", "Si", "Si", "Si", "Si", "Si", "Si", "Si", "Si", "Si", "Si", "Si", "Si", "Si", "Si", "Si", "Rh", "Nb", "Si", "Nb", "Si", "Si", "Rh", "Rh", "Nb", "Nb", "Nb", "Nb", "Nb", "Nb", "Rh", "Rh", "Nb", "Nb", "Nb", "Nb", "Nb", "Nb", "Rh", "Rh", "Nb", "Nb"], "cartesian_positions_angstrom": [[-2.827, 0.98, -13.655], [-2.734, 3.681, -13.6], [-5.279, 5.286, -12.75], [-0.056, 1.973, -12.617], [-7.206, 4.193, -11.612], [-4.84, 2.472, -11.962], [-1.579, 5.31, -11.261], [-2.49, 2.098, -11.361], [-3.632, 4.336, -10.978], [-5.81, 1.329, -10.155], [-0.064, 0.011, -9.427], [-0.481, 2.609, -9.69], [-5.637, 4.437, -9.691], [-3.712, 2.54, -9.254], [-2.38, 0.628, -9.072], [-3.678, 4.512, -7.914], [-5.844, 2.532, -7.977], [-7.617, 4.048, -7.576], [-2.034, 2.739, -7.548], [-5.788, 1.423, -5.842], [-1.983, 1.32, -5.723], [-3.926, -0.004, -5.772], [-0.001, 0.033, -5.732], [-3.846, 4.08, -3.846], [0.0, 4.08, -3.846], [-1.923, 2.72, -3.846], [-5.77, 2.72, -3.846], [-1.923, 1.36, -1.923], [-5.77, 1.36, -1.923], [0.0, 0.0, -1.923], [-3.846, 0.0, -1.923], [0.0, 4.08, 0.0], [-3.846, 4.08, 0.0], [-5.77, 2.72, 0.0], [-1.923, 2.72, 0.0], [-5.77, 1.36, 1.923], [-1.923, 1.36, 1.923], [-3.846, 0.0, 1.923], [0.0, 0.0, 1.923], [-3.846, 4.08, 3.846], [0.0, 4.08, 3.846], [-1.923, 2.72, 3.846], [-5.77, 2.72, 3.846], [-1.912, 1.395, 5.788], [-5.764, 1.306, 5.728], [-0.027, -0.009, 5.802], [-3.805, 0.0, 5.769], [-5.768, 2.762, 7.536], [-3.842, 4.105, 7.704], [0.004, 4.078, 7.753], [-1.947, 2.671, 7.788], [-5.712, 1.729, 9.609], [-1.86, 1.281, 9.728], [-4.218, 5.265, 9.748], [-6.955, 5.079, 9.802], [-1.98, 3.154, 11.045], [-5.498, 3.614, 11.136], [-7.602, 1.451, 11.543], [-4.965, 1.399, 11.97], [-2.772, 0.009, 11.982], [-7.662, 4.204, 12.068], [-3.949, 3.321, 12.924], [-5.688, 5.25, 13.466], [-1.634, 2.865, 13.438], [-6.34, 2.676, 14.081], [-0.852, 0.162, 14.165], [-3.624, 1.519, 14.986], [-3.622, 4.26, 15.251], [-6.534, 0.164, 15.918], [-0.684, 2.805, 15.916], [-1.66, 0.126, 16.786], [-5.59, 2.857, 16.772], [-2.619, 2.783, 17.646], [-4.572, 0.188, 17.629], [-7.471, 1.48, 18.561], [-7.502, 4.221, 18.525], [-2.6, 0.112, 19.371], [-4.614, 2.882, 19.332], [-5.528, 0.136, 20.169], [-1.711, 2.827, 20.227], [-6.549, 2.879, 21.072], [-0.694, 0.103, 21.279]]}}, {"contact_face": "(100)", "contact_strains_percent": [5.7, -0.4], "area_angstrom2": 83.7, "formula": "Nb58Rh21Si104", "electron_barrier_eV": 0.52, "hole_barrier_eV": 0.6, "interface_energy_J_per_m2": 0.13, "rough_electron_barriers_at_the_semiconductors_upper_and_lower_faces_from_the_field_in_its_middle_eV": [0.32, 0.72], "depth_of_the_deepest_atom_whose_bonding_differs_from_the_bulks_angstrom": 3.7, "k_mesh": [6, 2, 1], "largest_force_eV_per_angstrom": 0.04, "relaxation_settled": true, "thickest_mixed_layer_angstrom": 1.4, "contact_atoms": 79, "contact_atoms_over_3.6_angstrom_from_the_semiconductors": 51, "structure_from_the_learned_potential": {"lattice_angstrom": [[0.0, 5.44, 0.0], [-15.386, 0.0, 0.0], [-0.386, 1.012, 40.193]], "species": ["Nb", "Nb", "Nb", "Nb", "Nb", "Nb", "Rh", "Rh", "Rh", "Nb", "Nb", "Nb", "Nb", "Nb", "Nb", "Si", "Si", "Si", "Si", "Si", "Si", "Si", "Si", "Rh", "Rh", "Si", "Si", "Si", "Si", "Si", "Si", "Si", "Si", "Si", "Si", "Si", "Si", "Si", "Si", "Si", "Si", "Si", "Si", "Si", "Si", "Si", "Si", "Si", "Si", "Si", "Si", "Si", "Si", "Si", "Si", "Si", "Si", "Si", "Si", "Si", "Si", "Si", "Si", "Si", "Si", "Si", "Si", "Si", "Si", "Si", "Si", "Si", "Si", "Si", "Si", "Si", "Si", "Si", "Si", "Si", "Si", "Si", "Si", "Si", "Si", "Si", "Si", "Si", "Si", "Si", "Si", "Si", "Si", "Si", "Si", "Si", "Si", "Si", "Si", "Si", "Si", "Si", "Si", "Si", "Si", "Si", "Si", "Si", "Si", "Si", "Si", "Si", "Si", "Rh", "Si", "Nb", "Si", "Si", "Si", "Si", "Si", "Si", "Si", "Nb", "Nb", "Nb", "Nb", "Rh", "Nb", "Rh", "Nb", "Nb", "Nb", "Rh", "Nb", "Nb", "Nb", "Nb", "Rh", "Rh", "Rh", "Nb", "Nb", "Nb", "Nb", "Nb", "Nb", "Nb", "Nb", "Nb", "Nb", "Nb", "Nb", "Rh", "Rh", "Rh", "Nb", "Nb", "Nb", "Nb", "Nb", "Nb", "Rh", "Rh", "Rh", "Nb", "Nb", "Nb", "Nb", "Nb", "Nb", "Nb", "Nb", "Nb", "Nb", "Nb", "Nb", "Rh", "Rh", "Rh", "Nb", "Nb", "Nb"], "cartesian_positions_angstrom": [[-15.175, 4.668, -14.987], [-4.859, 4.749, -15.056], [-10.026, 4.793, -15.058], [-7.398, 3.459, -14.162], [-12.591, 3.387, -13.955], [-2.387, 3.293, -13.903], [-4.831, 1.979, -13.984], [-10.044, 2.087, -13.994], [-15.129, 1.92, -13.768], [-2.342, 0.556, -13.732], [-12.573, 0.648, -13.751], [-7.453, 0.714, -13.859], [-15.215, 4.564, -12.294], [-10.006, 4.91, -12.383], [-4.905, 4.87, -12.316], [-8.767, 2.471, -12.116], [-5.973, 2.342, -11.996], [-11.22, 2.255, -11.893], [-1.134, 2.147, -11.807], [-13.81, 2.216, -11.743], [-7.412, 4.356, -11.742], [-12.614, 4.536, -11.593], [-2.393, 4.326, -11.516], [-3.598, 2.069, -11.42], [-7.615, 0.957, -10.843], [-9.833, 1.399, -9.956], [-3.72, 5.4, -9.8], [-0.06, 5.381, -9.765], [-5.504, 1.497, -9.746], [-1.888, 1.477, -9.598], [-11.619, 5.324, -9.609], [-13.53, 1.322, -9.558], [-7.678, 0.803, -8.544], [-9.544, 2.591, -7.819], [-15.39, 4.128, -7.751], [-3.822, 4.16, -7.74], [-5.743, 2.758, -7.744], [-13.487, 2.742, -7.696], [-1.921, 2.795, -7.676], [-11.504, 3.991, -7.694], [-7.697, 4.075, -7.652], [-13.462, 1.359, -5.782], [-9.62, 1.346, -5.784], [-5.763, 1.384, -5.794], [-1.916, 1.383, -5.781], [-11.536, -0.023, -5.796], [-7.689, -0.009, -5.728], [-3.842, 0.026, -5.782], [-0.001, 0.008, -5.791], [-11.539, 4.08, -3.846], [-7.693, 4.08, -3.846], [-3.846, 4.08, -3.846], [0.0, 4.08, -3.846], [-9.616, 2.72, -3.846], [-5.77, 2.72, -3.846], [-1.923, 2.72, -3.846], [-13.462, 2.72, -3.846], [-9.616, 1.36, -1.923], [-5.77, 1.36, -1.923], [-1.923, 1.36, -1.923], [-13.462, 1.36, -1.923], [-7.693, 0.0, -1.923], [-3.846, 0.0, -1.923], [0.0, 0.0, -1.923], [-11.539, 0.0, -1.923], [-7.693, 4.08, 0.0], [-3.846, 4.08, 0.0], [0.0, 4.08, 0.0], [-11.539, 4.08, 0.0], [-5.77, 2.72, 0.0], [-1.923, 2.72, 0.0], [-13.462, 2.72, 0.0], [-9.616, 2.72, 0.0], [-5.77, 1.36, 1.923], [-1.923, 1.36, 1.923], [-13.462, 1.36, 1.923], [-9.616, 1.36, 1.923], [-3.846, 0.0, 1.923], [0.0, 0.0, 1.923], [-11.539, 0.0, 1.923], [-7.693, 0.0, 1.923], [-3.846, 4.08, 3.846], [0.0, 4.08, 3.846], [-11.539, 4.08, 3.846], [-7.693, 4.08, 3.846], [-1.923, 2.72, 3.846], [-13.462, 2.72, 3.846], [-9.616, 2.72, 3.846], [-5.77, 2.72, 3.846], [-1.952, 1.358, 5.784], [-13.464, 1.357, 5.748], [-9.614, 1.349, 5.754], [-5.751, 1.34, 5.767], [-0.023, 0.028, 5.733], [-11.541, 0.011, 5.774], [-7.686, -0.001, 5.771], [-3.841, -0.039, 5.816], [-0.047, 4.033, 7.585], [-13.453, 2.796, 7.623], [-9.658, 2.72, 7.655], [-7.695, 4.028, 7.669], [-5.739, 2.701, 7.685], [-11.52, 4.11, 7.711], [-1.929, 2.675, 7.746], [-3.844, 4.059, 7.791], [-13.476, 1.286, 9.376], [-7.718, 0.006, 9.505], [-15.285, 5.286, 9.523], [-9.723, 1.456, 9.63], [-5.731, 1.413, 9.654], [-1.836, 1.302, 9.696], [-11.582, 5.38, 9.711], [-3.814, 5.366, 9.774], [-14.154, 3.284, 10.522], [-0.798, 3.076, 11.417], [-7.787, 1.621, 11.434], [-10.097, 3.074, 11.413], [-5.53, 3.05, 11.426], [-7.796, 4.349, 11.741], [-12.716, 1.782, 11.761], [-2.746, 4.428, 11.815], [-12.686, 4.502, 11.794], [-2.792, 1.628, 11.907], [-0.185, 0.366, 12.129], [-10.398, 0.292, 12.17], [-5.18, 0.224, 12.216], [-14.272, 3.089, 13.614], [-7.825, 0.255, 13.743], [-4.036, 3.021, 13.756], [-13.009, 0.389, 13.713], [-11.639, 3.076, 13.776], [-9.083, 3.013, 13.8], [-6.565, 3.0, 13.813], [-2.683, 0.27, 13.846], [-1.446, 3.006, 13.869], [-0.13, 0.325, 14.902], [-10.397, 0.312, 14.921], [-5.281, 0.28, 14.952], [-10.412, 3.025, 16.258], [-5.264, 3.006, 16.271], [-0.123, 3.037, 16.244], [-7.843, 1.626, 16.261], [-2.719, 1.648, 16.291], [-12.988, 1.686, 16.208], [-7.848, 4.364, 16.304], [-2.72, 4.387, 16.299], [-12.99, 4.404, 16.202], [-10.427, 0.306, 17.467], [-5.28, 0.292, 17.49], [-0.134, 0.313, 17.48], [-9.13, 3.016, 18.764], [-3.979, 3.014, 18.798], [-14.248, 3.03, 18.766], [-7.846, 0.294, 18.764], [-2.703, 0.294, 18.799], [-12.979, 0.302, 18.761], [-11.711, 3.028, 18.752], [-6.56, 3.01, 18.772], [-1.424, 3.023, 18.786], [-10.422, 0.303, 20.022], [-5.259, 0.293, 20.045], [-0.152, 0.302, 20.053], [-10.423, 3.022, 21.26], [-5.265, 3.013, 21.276], [-0.15, 3.011, 21.326], [-7.845, 1.662, 21.245], [-2.69, 1.65, 21.31], [-12.988, 1.662, 21.28], [-7.848, 4.389, 21.268], [-2.693, 4.374, 21.328], [-12.987, 4.387, 21.305], [-10.422, 0.306, 22.555], [-5.271, 0.288, 22.562], [-0.142, 0.269, 22.618], [-9.129, 2.999, 23.737], [-3.967, 2.99, 23.803], [-14.262, 2.974, 23.855], [-7.84, 0.356, 23.724], [-2.707, 0.301, 23.842], [-12.982, 0.317, 23.835], [-11.713, 3.003, 23.782], [-6.541, 2.982, 23.746], [-1.427, 2.975, 23.894]]}, "structure_relaxed_in_r2scan": {"lattice_angstrom": [[0.0, 5.44, 0.0], [-15.386, 0.0, 0.0], [-0.361, 1.014, 40.214]], "species": ["Nb", "Nb", "Nb", "Nb", "Nb", "Nb", "Rh", "Rh", "Rh", "Nb", "Nb", "Nb", "Nb", "Nb", "Nb", "Si", "Si", "Si", "Si", "Si", "Si", "Si", "Si", "Rh", "Rh", "Si", "Si", "Si", "Si", "Si", "Si", "Si", "Si", "Si", "Si", "Si", "Si", "Si", "Si", "Si", "Si", "Si", "Si", "Si", "Si", "Si", "Si", "Si", "Si", "Si", "Si", "Si", "Si", "Si", "Si", "Si", "Si", "Si", "Si", "Si", "Si", "Si", "Si", "Si", "Si", "Si", "Si", "Si", "Si", "Si", "Si", "Si", "Si", "Si", "Si", "Si", "Si", "Si", "Si", "Si", "Si", "Si", "Si", "Si", "Si", "Si", "Si", "Si", "Si", "Si", "Si", "Si", "Si", "Si", "Si", "Si", "Si", "Si", "Si", "Si", "Si", "Si", "Si", "Si", "Si", "Si", "Si", "Si", "Si", "Si", "Si", "Si", "Si", "Rh", "Si", "Nb", "Si", "Si", "Si", "Si", "Si", "Si", "Si", "Nb", "Nb", "Nb", "Nb", "Rh", "Nb", "Rh", "Nb", "Nb", "Nb", "Rh", "Nb", "Nb", "Nb", "Nb", "Rh", "Rh", "Rh", "Nb", "Nb", "Nb", "Nb", "Nb", "Nb", "Nb", "Nb", "Nb", "Nb", "Nb", "Nb", "Rh", "Rh", "Rh", "Nb", "Nb", "Nb", "Nb", "Nb", "Nb", "Rh", "Rh", "Rh", "Nb", "Nb", "Nb", "Nb", "Nb", "Nb", "Nb", "Nb", "Nb", "Nb", "Nb", "Nb", "Rh", "Rh", "Rh", "Nb", "Nb", "Nb"], "cartesian_positions_angstrom": [[-15.196, 4.667, -14.974], [-4.868, 4.763, -15.029], [-10.041, 4.824, -15.034], [-7.402, 3.432, -14.147], [-12.627, 3.366, -13.942], [-2.409, 3.26, -13.916], [-4.862, 1.969, -13.963], [-10.05, 2.092, -14.011], [-15.169, 1.879, -13.771], [-2.346, 0.551, -13.735], [-12.585, 0.643, -13.743], [-7.451, 0.704, -13.848], [-15.219, 4.507, -12.294], [-10.059, 4.941, -12.371], [-4.943, 4.84, -12.371], [-8.804, 2.474, -12.11], [-5.978, 2.334, -11.952], [-11.239, 2.256, -11.897], [-1.144, 2.187, -11.792], [-13.82, 2.172, -11.75], [-7.45, 4.34, -11.747], [-12.636, 4.507, -11.561], [-2.428, 4.332, -11.538], [-3.59, 2.022, -11.431], [-7.646, 0.939, -10.888], [-9.879, 1.412, -9.979], [-3.713, 5.402, -9.787], [-0.019, 5.37, -9.752], [-5.541, 1.479, -9.731], [-1.851, 1.443, -9.6], [-11.643, 5.325, -9.589], [-13.526, 1.337, -9.551], [-7.708, 0.792, -8.578], [-9.526, 2.574, -7.802], [-15.375, 4.116, -7.74], [-3.818, 4.142, -7.743], [-5.752, 2.754, -7.739], [-13.466, 2.74, -7.685], [-1.906, 2.779, -7.685], [-11.488, 3.982, -7.683], [-7.701, 4.083, -7.637], [-13.455, 1.353, -5.779], [-9.617, 1.348, -5.769], [-5.759, 1.383, -5.79], [-1.916, 1.378, -5.781], [-11.525, -0.022, -5.792], [-7.686, -0.002, -5.716], [-3.84, 0.023, -5.786], [0.003, 0.008, -5.79], [-11.539, 4.08, -3.846], [-7.693, 4.08, -3.846], [-3.846, 4.08, -3.846], [0.0, 4.08, -3.846], [-9.616, 2.72, -3.846], [-5.77, 2.72, -3.846], [-1.923, 2.72, -3.846], [-13.462, 2.72, -3.846], [-9.616, 1.36, -1.923], [-5.77, 1.36, -1.923], [-1.923, 1.36, -1.923], [-13.462, 1.36, -1.923], [-7.693, 0.0, -1.923], [-3.846, 0.0, -1.923], [0.0, 0.0, -1.923], [-11.539, 0.0, -1.923], [-7.693, 4.08, 0.0], [-3.846, 4.08, 0.0], [0.0, 4.08, 0.0], [-11.539, 4.08, 0.0], [-5.77, 2.72, 0.0], [-1.923, 2.72, 0.0], [-13.462, 2.72, 0.0], [-9.616, 2.72, 0.0], [-5.77, 1.36, 1.923], [-1.923, 1.36, 1.923], [-13.462, 1.36, 1.923], [-9.616, 1.36, 1.923], [-3.846, 0.0, 1.923], [0.0, 0.0, 1.923], [-11.539, 0.0, 1.923], [-7.693, 0.0, 1.923], [-3.846, 4.08, 3.846], [0.0, 4.08, 3.846], [-11.539, 4.08, 3.846], [-7.693, 4.08, 3.846], [-1.923, 2.72, 3.846], [-13.462, 2.72, 3.846], [-9.616, 2.72, 3.846], [-5.77, 2.72, 3.846], [-1.949, 1.363, 5.785], [-13.465, 1.36, 5.754], [-9.613, 1.354, 5.749], [-5.762, 1.341, 5.759], [-0.021, 0.02, 5.749], [-11.538, 0.018, 5.766], [-7.692, 0.0, 5.762], [-3.843, -0.027, 5.806], [-0.042, 4.039, 7.621], [-13.443, 2.794, 7.63], [-9.655, 2.718, 7.65], [-7.699, 4.036, 7.661], [-5.751, 2.701, 7.67], [-11.513, 4.117, 7.693], [-1.942, 2.683, 7.742], [-3.86, 4.062, 7.767], [-13.459, 1.29, 9.407], [-7.724, 0.029, 9.506], [-15.301, 5.347, 9.527], [-9.748, 1.45, 9.621], [-5.722, 1.404, 9.628], [-1.875, 1.288, 9.682], [-11.588, 5.338, 9.717], [-3.836, 5.344, 9.771], [-14.169, 3.317, 10.5], [-0.814, 3.146, 11.378], [-7.788, 1.591, 11.449], [-10.055, 3.068, 11.38], [-5.558, 3.03, 11.382], [-7.812, 4.325, 11.692], [-12.868, 1.696, 11.824], [-2.692, 4.479, 11.863], [-12.802, 4.622, 11.81], [-2.737, 1.573, 11.934], [-0.102, 0.447, 12.153], [-10.443, 0.22, 12.189], [-5.123, 0.088, 12.217], [-14.259, 3.121, 13.587], [-7.81, 0.167, 13.779], [-4.019, 3.024, 13.717], [-12.94, 0.376, 13.901], [-11.651, 3.083, 13.704], [-9.077, 2.951, 13.79], [-6.56, 2.942, 13.787], [-2.664, 0.273, 13.952], [-1.442, 3.016, 13.849], [-0.095, 0.372, 14.928], [-10.365, 0.305, 14.917], [-5.266, 0.26, 14.93], [-10.405, 3.023, 16.248], [-5.249, 2.997, 16.267], [-0.112, 3.047, 16.258], [-7.822, 1.63, 16.258], [-2.699, 1.659, 16.297], [-12.966, 1.699, 16.242], [-7.827, 4.349, 16.31], [-2.695, 4.385, 16.311], [-12.97, 4.406, 16.239], [-10.401, 0.32, 17.491], [-5.263, 0.293, 17.499], [-0.125, 0.313, 17.513], [-9.119, 3.019, 18.782], [-3.971, 3.016, 18.803], [-14.238, 3.03, 18.794], [-7.835, 0.294, 18.777], [-2.697, 0.292, 18.82], [-12.964, 0.305, 18.791], [-11.694, 3.042, 18.769], [-6.547, 3.006, 18.786], [-1.415, 3.012, 18.808], [-10.41, 0.296, 20.039], [-5.254, 0.286, 20.05], [-0.143, 0.286, 20.074], [-10.405, 3.022, 21.279], [-5.263, 3.016, 21.297], [-0.142, 2.999, 21.353], [-7.836, 1.665, 21.272], [-2.689, 1.643, 21.334], [-12.97, 1.66, 21.31], [-7.837, 4.386, 21.288], [-2.689, 4.366, 21.351], [-12.977, 4.379, 21.339], [-10.414, 0.306, 22.593], [-5.262, 0.297, 22.593], [-0.13, 0.27, 22.65], [-9.131, 2.994, 23.766], [-3.965, 2.997, 23.833], [-14.255, 2.97, 23.899], [-7.835, 0.357, 23.779], [-2.695, 0.311, 23.86], [-12.97, 0.333, 23.883], [-11.707, 3.008, 23.806], [-6.529, 2.998, 23.764], [-1.423, 2.978, 23.903]]}}, {"contact_face": "(100)", "contact_strains_percent": [5.7, -0.4], "area_angstrom2": 83.7, "formula": "Nb56Rh22Si104", "electron_barrier_eV": 0.46, "hole_barrier_eV": 0.66, "interface_energy_J_per_m2": 0.12, "rough_electron_barriers_at_the_semiconductors_upper_and_lower_faces_from_the_field_in_its_middle_eV": [0.39, 0.53], "depth_of_the_deepest_atom_whose_bonding_differs_from_the_bulks_angstrom": 3.9, "k_mesh": [4, 4, 1], "largest_force_eV_per_angstrom": 0.055, "relaxation_settled": true, "thickest_mixed_layer_angstrom": 2.2, "contact_atoms": 78, "contact_atoms_over_3.6_angstrom_from_the_semiconductors": 50, "structure_from_the_learned_potential": {"lattice_angstrom": [[-7.693, 0.0, 0.0], [-3.846, -10.879, 0.0], [-2.393, -3.214, 39.932]], "species": ["Nb", "Nb", "Nb", "Rh", "Rh", "Nb", "Nb", "Nb", "Rh", "Nb", "Nb", "Nb", "Nb", "Nb", "Si", "Si", "Si", "Si", "Si", "Si", "Si", "Si", "Rh", "Rh", "Si", "Si", "Si", "Si", "Si", "Si", "Si", "Si", "Si", "Si", "Si", "Si", "Si", "Si", "Si", "Si", "Si", "Si", "Si", "Si", "Si", "Si", "Si", "Si", "Si", "Si", "Si", "Si", "Si", "Si", "Si", "Si", "Si", "Si", "Si", "Si", "Si", "Si", "Si", "Si", "Si", "Si", "Si", "Si", "Si", "Si", "Si", "Si", "Si", "Si", "Si", "Si", "Si", "Si", "Si", "Si", "Si", "Si", "Si", "Si", "Si", "Si", "Si", "Si", "Si", "Si", "Si", "Si", "Si", "Si", "Si", "Si", "Si", "Si", "Si", "Si", "Si", "Si", "Si", "Si", "Si", "Si", "Si", "Si", "Si", "Si", "Rh", "Si", "Si", "Si", "Si", "Si", "Rh", "Si", "Si", "Si", "Si", "Si", "Nb", "Nb", "Nb", "Rh", "Nb", "Nb", "Nb", "Nb", "Nb", "Rh", "Nb", "Rh", "Nb", "Nb", "Nb", "Rh", "Rh", "Rh", "Nb", "Nb", "Nb", "Nb", "Nb", "Nb", "Nb", "Nb", "Nb", "Rh", "Rh", "Rh", "Nb", "Nb", "Nb", "Nb", "Nb", "Nb", "Nb", "Nb", "Nb", "Rh", "Rh", "Rh", "Nb", "Nb", "Nb", "Nb", "Nb", "Nb", "Nb", "Nb", "Nb", "Rh", "Rh", "Rh", "Nb", "Nb", "Nb", "Nb", "Nb", "Nb"], "cartesian_positions_angstrom": [[-6.504, -8.85, -14.828], [-2.632, -5.223, -14.835], [-6.482, -1.606, -14.616], [-8.492, -3.576, -13.792], [-4.592, -7.002, -13.725], [-7.439, -6.127, -13.724], [-9.402, -7.86, -13.701], [-3.638, -9.738, -13.643], [-8.323, -10.602, -13.597], [-3.583, -2.593, -13.627], [-1.71, -0.669, -13.609], [-5.466, -4.395, -13.636], [-6.296, -8.841, -12.156], [-2.489, -5.471, -12.047], [-5.846, -2.472, -11.935], [-1.543, -2.602, -11.779], [-7.463, -0.762, -11.76], [-9.413, -9.579, -11.762], [-3.673, -7.906, -11.7], [-3.538, -0.792, -11.646], [-5.764, -6.267, -11.618], [-8.246, -7.279, -11.411], [-7.454, -4.338, -11.342], [-3.783, -3.259, -10.924], [-4.136, -5.554, -9.926], [-5.802, -3.872, -9.74], [-1.816, -3.879, -9.712], [-8.215, -5.785, -9.649], [-5.683, -9.436, -9.642], [-7.704, -0.033, -9.507], [-7.546, -10.871, -9.44], [-9.577, -9.688, -9.439], [-3.844, -6.7, -7.812], [-5.785, -2.728, -7.682], [-5.725, -8.11, -7.724], [-9.639, -8.114, -7.7], [-1.875, -2.756, -7.642], [-7.689, -1.387, -7.632], [-7.685, -6.818, -7.643], [-3.808, -1.445, -7.629], [-9.626, -9.507, -5.78], [-5.766, -9.487, -5.791], [-5.76, -4.088, -5.769], [-1.916, -4.114, -5.745], [-7.682, -5.436, -5.752], [-3.844, -5.449, -5.801], [-3.841, 0.01, -5.771], [-0.009, 0.017, -5.752], [-7.693, -6.8, -3.846], [-3.846, -6.8, -3.846], [-3.846, -1.36, -3.846], [-7.693, -1.36, -3.846], [-5.77, -2.72, -3.846], [-1.923, -2.72, -3.846], [-5.77, -8.159, -3.846], [-9.616, -8.159, -3.846], [-5.77, -4.08, -1.923], [-1.923, -4.08, -1.923], [-5.77, -9.519, -1.923], [-9.616, -9.519, -1.923], [-3.846, 0.0, -1.923], [0.0, 0.0, -1.923], [-3.846, -5.44, -1.923], [-7.693, -5.44, -1.923], [-3.846, -1.36, 0.0], [-7.693, -1.36, 0.0], [-3.846, -6.8, 0.0], [-7.693, -6.8, 0.0], [-5.77, -8.159, 0.0], [-9.616, -8.159, 0.0], [-1.923, -2.72, 0.0], [-5.77, -2.72, 0.0], [-5.77, -9.519, 1.923], [-9.616, -9.519, 1.923], [-1.923, -4.08, 1.923], [-5.77, -4.08, 1.923], [-3.846, -5.44, 1.923], [-7.693, -5.44, 1.923], [0.0, 0.0, 1.923], [-3.846, 0.0, 1.923], [-3.846, -6.8, 3.846], [-7.693, -6.8, 3.846], [-7.693, -1.36, 3.846], [-3.846, -1.36, 3.846], [-1.923, -2.72, 3.846], [-5.77, -2.72, 3.846], [-9.616, -8.159, 3.846], [-5.77, -8.159, 3.846], [-1.93, -4.091, 5.762], [-5.778, -4.08, 5.775], [-9.609, -9.541, 5.743], [-5.771, -9.529, 5.772], [0.011, -0.006, 5.764], [-3.836, -0.021, 5.794], [-7.704, -5.424, 5.778], [-3.868, -5.427, 5.745], [-3.919, -6.794, 7.651], [-9.689, -8.134, 7.611], [-7.624, -1.39, 7.656], [-3.773, -1.431, 7.699], [-5.93, -8.123, 7.681], [-1.818, -2.734, 7.679], [-7.826, -6.758, 7.71], [-5.697, -2.768, 7.724], [-3.908, -10.75, 9.415], [-9.637, -9.528, 9.454], [-3.409, -5.382, 9.51], [-4.235, -0.333, 9.698], [-5.66, -9.231, 9.714], [-1.658, -3.821, 9.749], [-5.523, -6.464, 9.777], [-5.556, -3.976, 9.793], [-7.849, -5.771, 9.871], [-7.084, -2.987, 11.434], [-6.655, -10.647, 11.423], [-3.379, -6.732, 11.46], [-1.856, -2.249, 11.537], [-7.791, -0.542, 11.642], [-10.007, -9.054, 11.689], [-3.887, -3.698, 11.784], [-7.962, -7.446, 11.723], [-5.931, -5.714, 11.926], [-4.923, -1.258, 12.214], [-5.28, -8.412, 12.21], [-9.002, -4.904, 12.319], [-10.822, -10.264, 13.564], [-7.912, -9.414, 13.584], [-5.978, -3.86, 13.757], [-4.06, -5.68, 13.795], [-2.072, -0.312, 13.782], [-9.834, -7.493, 13.758], [-6.998, -6.636, 13.809], [-7.874, -2.135, 13.847], [-3.077, -2.956, 13.932], [-5.025, -1.145, 14.896], [-5.046, -8.456, 14.9], [-8.875, -4.824, 14.974], [-6.975, -10.241, 16.193], [-3.118, -6.624, 16.258], [-6.947, -3.013, 16.276], [-9.848, -9.34, 16.16], [-6.002, -5.723, 16.267], [-2.16, -2.078, 16.297], [-0.21, -0.262, 16.228], [-7.904, -7.57, 16.227], [-4.074, -3.901, 16.313], [-5.057, -1.181, 17.472], [-5.031, -8.448, 17.452], [-8.876, -4.827, 17.51], [-10.803, -10.251, 18.723], [-6.962, -6.628, 18.766], [-3.116, -3.0, 18.798], [-7.92, -9.341, 18.734], [-4.076, -5.719, 18.788], [-7.915, -2.087, 18.774], [-9.859, -7.552, 18.737], [-6.013, -3.918, 18.8], [-2.164, -0.283, 18.752], [-5.03, -1.188, 20.021], [-5.048, -8.439, 20.01], [-8.895, -4.812, 20.07], [-6.959, -10.255, 21.252], [-3.121, -6.624, 21.265], [-6.959, -2.996, 21.305], [-9.853, -9.34, 21.242], [-6.016, -5.703, 21.307], [-2.151, -2.091, 21.295], [-0.222, -0.289, 21.271], [-7.921, -7.526, 21.256], [-4.066, -3.917, 21.309], [-5.059, -1.201, 22.565], [-5.035, -8.423, 22.545], [-8.876, -4.806, 22.644], [-10.811, -10.239, 23.743], [-6.965, -6.626, 23.819], [-3.122, -2.999, 23.82], [-7.918, -9.337, 23.738], [-4.031, -5.682, 23.8], [-7.944, -2.119, 23.829], [-9.802, -7.505, 23.748], [-6.044, -3.937, 23.838], [-2.172, -0.276, 23.769]]}, "structure_relaxed_in_r2scan": {"lattice_angstrom": [[-7.693, 0.0, 0.0], [-3.846, -10.879, 0.0], [-2.447, -3.236, 39.988]], "species": ["Nb", "Nb", "Nb", "Rh", "Rh", "Nb", "Nb", "Nb", "Rh", "Nb", "Nb", "Nb", "Nb", "Nb", "Si", "Si", "Si", "Si", "Si", "Si", "Si", "Si", "Rh", "Rh", "Si", "Si", "Si", "Si", "Si", "Si", "Si", "Si", "Si", "Si", "Si", "Si", "Si", "Si", "Si", "Si", "Si", "Si", "Si", "Si", "Si", "Si", "Si", "Si", "Si", "Si", "Si", "Si", "Si", "Si", "Si", "Si", "Si", "Si", "Si", "Si", "Si", "Si", "Si", "Si", "Si", "Si", "Si", "Si", "Si", "Si", "Si", "Si", "Si", "Si", "Si", "Si", "Si", "Si", "Si", "Si", "Si", "Si", "Si", "Si", "Si", "Si", "Si", "Si", "Si", "Si", "Si", "Si", "Si", "Si", "Si", "Si", "Si", "Si", "Si", "Si", "Si", "Si", "Si", "Si", "Si", "Si", "Si", "Si", "Si", "Si", "Rh", "Si", "Si", "Si", "Si", "Si", "Rh", "Si", "Si", "Si", "Si", "Si", "Nb", "Nb", "Nb", "Rh", "Nb", "Nb", "Nb", "Nb", "Nb", "Rh", "Nb", "Rh", "Nb", "Nb", "Nb", "Rh", "Rh", "Rh", "Nb", "Nb", "Nb", "Nb", "Nb", "Nb", "Nb", "Nb", "Nb", "Rh", "Rh", "Rh", "Nb", "Nb", "Nb", "Nb", "Nb", "Nb", "Nb", "Nb", "Nb", "Rh", "Rh", "Rh", "Nb", "Nb", "Nb", "Nb", "Nb", "Nb", "Nb", "Nb", "Nb", "Rh", "Rh", "Rh", "Nb", "Nb", "Nb", "Nb", "Nb", "Nb"], "cartesian_positions_angstrom": [[-6.442, -8.833, -14.841], [-2.608, -5.202, -14.842], [-6.437, -1.596, -14.625], [-8.435, -3.596, -13.825], [-4.589, -6.992, -13.787], [-7.408, -6.105, -13.755], [-9.41, -7.844, -13.694], [-3.598, -9.729, -13.603], [-8.259, -10.59, -13.682], [-3.522, -2.548, -13.654], [-1.662, -0.645, -13.588], [-5.46, -4.373, -13.656], [-6.142, -8.856, -12.141], [-2.451, -5.473, -12.078], [-5.852, -2.462, -11.946], [-1.468, -2.593, -11.827], [-7.428, -0.709, -11.734], [-9.278, -9.579, -11.78], [-3.677, -7.838, -11.728], [-3.522, -0.702, -11.664], [-5.716, -6.262, -11.64], [-8.142, -7.306, -11.471], [-7.435, -4.31, -11.331], [-3.709, -3.228, -10.996], [-4.098, -5.541, -9.954], [-5.751, -3.862, -9.753], [-1.768, -3.852, -9.75], [-8.257, -5.809, -9.711], [-5.801, -9.508, -9.608], [-7.739, -0.007, -9.502], [-7.644, -10.938, -9.407], [-9.61, -9.647, -9.452], [-3.86, -6.698, -7.83], [-5.824, -2.768, -7.666], [-5.751, -8.116, -7.74], [-9.652, -8.11, -7.693], [-1.886, -2.776, -7.646], [-7.705, -1.383, -7.635], [-7.706, -6.803, -7.667], [-3.848, -1.492, -7.609], [-9.636, -9.51, -5.781], [-5.778, -9.485, -5.796], [-5.781, -4.105, -5.75], [-1.929, -4.121, -5.744], [-7.7, -5.445, -5.755], [-3.858, -5.454, -5.805], [-3.851, 0.002, -5.775], [-0.02, 0.018, -5.756], [-7.693, -6.8, -3.846], [-3.846, -6.8, -3.846], [-3.846, -1.36, -3.846], [-7.693, -1.36, -3.846], [-5.77, -2.72, -3.846], [-1.923, -2.72, -3.846], [-5.77, -8.159, -3.846], [-9.616, -8.159, -3.846], [-5.77, -4.08, -1.923], [-1.923, -4.08, -1.923], [-5.77, -9.519, -1.923], [-9.616, -9.519, -1.923], [-3.846, 0.0, -1.923], [0.0, 0.0, -1.923], [-3.846, -5.44, -1.923], [-7.693, -5.44, -1.923], [-3.846, -1.36, 0.0], [-7.693, -1.36, 0.0], [-3.846, -6.8, 0.0], [-7.693, -6.8, 0.0], [-5.77, -8.159, 0.0], [-9.616, -8.159, 0.0], [-1.923, -2.72, 0.0], [-5.77, -2.72, 0.0], [-5.77, -9.519, 1.923], [-9.616, -9.519, 1.923], [-1.923, -4.08, 1.923], [-5.77, -4.08, 1.923], [-3.846, -5.44, 1.923], [-7.693, -5.44, 1.923], [0.0, 0.0, 1.923], [-3.846, 0.0, 1.923], [-3.846, -6.8, 3.846], [-7.693, -6.8, 3.846], [-7.693, -1.36, 3.846], [-3.846, -1.36, 3.846], [-1.923, -2.72, 3.846], [-5.77, -2.72, 3.846], [-9.616, -8.159, 3.846], [-5.77, -8.159, 3.846], [-1.936, -4.085, 5.765], [-5.786, -4.082, 5.765], [-9.606, -9.531, 5.753], [-5.766, -9.529, 5.772], [0.02, -0.003, 5.759], [-3.833, -0.017, 5.792], [-7.709, -5.426, 5.78], [-3.872, -5.425, 5.747], [-3.928, -6.768, 7.659], [-9.706, -8.121, 7.627], [-7.624, -1.392, 7.648], [-3.788, -1.419, 7.7], [-5.927, -8.141, 7.679], [-1.83, -2.726, 7.678], [-7.814, -6.765, 7.716], [-5.7, -2.78, 7.712], [-3.892, -10.76, 9.411], [-9.63, -9.514, 9.467], [-3.374, -5.395, 9.56], [-4.267, -0.365, 9.723], [-5.64, -9.252, 9.711], [-1.647, -3.844, 9.74], [-5.489, -6.431, 9.74], [-5.628, -3.992, 9.767], [-7.824, -5.761, 9.881], [-7.084, -3.004, 11.44], [-6.655, -10.664, 11.433], [-3.403, -6.767, 11.479], [-1.861, -2.252, 11.501], [-7.747, -0.581, 11.633], [-10.062, -9.087, 11.719], [-3.889, -3.664, 11.772], [-7.937, -7.401, 11.766], [-5.961, -5.747, 11.93], [-4.919, -1.257, 12.231], [-5.356, -8.417, 12.188], [-9.023, -4.948, 12.318], [-10.858, -10.306, 13.572], [-7.907, -9.413, 13.606], [-5.943, -3.838, 13.722], [-4.035, -5.672, 13.782], [-2.063, -0.32, 13.788], [-9.808, -7.491, 13.723], [-6.962, -6.611, 13.882], [-7.905, -2.145, 13.849], [-3.064, -2.969, 13.946], [-5.045, -1.127, 14.898], [-5.043, -8.442, 14.908], [-8.869, -4.795, 14.962], [-6.955, -10.218, 16.207], [-3.12, -6.602, 16.253], [-6.947, -2.997, 16.286], [-9.854, -9.326, 16.148], [-6.005, -5.7, 16.262], [-2.173, -2.054, 16.322], [-0.23, -0.26, 16.247], [-7.93, -7.536, 16.232], [-4.077, -3.876, 16.312], [-5.043, -1.157, 17.476], [-5.026, -8.423, 17.464], [-8.874, -4.802, 17.514], [-10.791, -10.231, 18.749], [-6.942, -6.616, 18.784], [-3.112, -2.975, 18.824], [-7.924, -9.319, 18.735], [-4.063, -5.702, 18.792], [-7.908, -2.072, 18.79], [-9.838, -7.526, 18.752], [-5.99, -3.897, 18.812], [-2.146, -0.252, 18.774], [-5.021, -1.181, 20.05], [-5.029, -8.429, 20.036], [-8.882, -4.792, 20.102], [-6.976, -10.241, 21.278], [-3.103, -6.606, 21.284], [-6.968, -2.982, 21.332], [-9.853, -9.333, 21.266], [-6.007, -5.701, 21.33], [-2.145, -2.076, 21.333], [-0.227, -0.274, 21.295], [-7.919, -7.515, 21.285], [-4.064, -3.902, 21.337], [-5.046, -1.19, 22.595], [-5.026, -8.42, 22.582], [-8.87, -4.795, 22.68], [-10.799, -10.235, 23.786], [-6.944, -6.607, 23.858], [-3.115, -2.994, 23.879], [-7.898, -9.31, 23.764], [-4.02, -5.671, 23.837], [-7.919, -2.112, 23.884], [-9.786, -7.489, 23.764], [-6.024, -3.925, 23.865], [-2.154, -0.273, 23.809]]}}], "notes_on_the_results": {"notes": ["the chemical potentials given are in the middle of the range that the two crystals allow; the search could add or remove atoms at those, as if from a reservoir, and the interface energy includes what that gained; had the two crystals been their only source, with pure elements left over, the same cells would give about 0.1 J/m², or less if those elements reacted in turn", "in 3 of its 4 cells the two crystals have mixed, so the interface isn't abrupt: the barrier there is that of the mixed layer found, and not of the contact's own crystal and face, and the interface energy includes the heat of that reaction, as far as this thin cell and short search let it go"]}, "run_times": ["structure search with the learned potential PET-MAD, 4 runs (82 to 183 atoms): 411 to 811 s each on 16 vCPUs (AMD EPYC).", "r²SCAN relaxation in our DFT code, 4 runs (82 to 183 atoms): 103 to 399 s each on 16 vCPUs (AMD EPYC).", "r²SCAN single point in our DFT code (128 atoms): 455 s on 16 vCPUs (Intel Xeon).", "r²SCAN single point in our DFT code, 3 runs (82 to 183 atoms): 52 to 332 s each on 16 vCPUs (AMD EPYC, Intel Xeon)."]}